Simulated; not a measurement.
{"formula": "YInSnCl6", "space_group": "P312", "property": "electric field gradients and quadrupole couplings", "method": {"name": "r²SCAN+rVV10", "program": "dft", "known_error": "In our tests on 74 crystals, 83 quadrupole couplings of various elements lay typically 10% from the measured ones, and within 25% four times in five, though small ones can be far off."}, "notes": ["The gradients are for atoms at rest. Vzz is the tensor's principal value of largest size. A coupling is the size of eQVzz/h, for the isotope's tabulated quadrupole moment Q (Stone, IAEA, INDC(NDS)-0833, 2021).", "Spin–orbit coupling is left out, which can move the gradients at and beside In and Sn. In our tests it moved some heavy elements' by next to nothing, and Bi's in Bi₂Se₃ by over half.", "The remaining notes are on the crystal's structure and ground state.", "The gap of a halide in r²SCAN+rVV10 is typically 25 to 35% too narrow, by our tests.", "With spin–orbit coupling a gap in r²SCAN+rVV10 is usually too narrow, so it needn't be nearer the real one than the gap without."], "values": {"sites": {"Y": {"Vzz_1e21_V_per_m2": 0.57, "asymmetry": 0.0}, "In": {"Vzz_1e21_V_per_m2": 0.72, "asymmetry": 0.0, "isotope": "115In", "quadrupole_coupling_size_MHz": 13.4, "highest_NQR_line_MHz": 2.24}, "Sn": {"Vzz_1e21_V_per_m2": 1.83, "asymmetry": 0.0}, "Cl": {"Vzz_1e21_V_per_m2": -5.23, "asymmetry": 0.43, "Vzz_axis": "at 82° to its shortest bond (to Y)", "isotope": "35Cl", "quadrupole_coupling_size_MHz": 10.3, "highest_NQR_line_MHz": 5.32}}}, "structure": {"cell": {"a": 7.196, "c": 6.362}, "sites": [["Y", "1a", 0, 0, 0], ["In", "1d", "1/3", "2/3", 0.5], ["Sn", "1e", "2/3", "1/3", 0], ["Cl", "6l", 0.3137, 0.0258, 0.2375]], "relaxed_in": "r²SCAN+rVV10", "starting_structure": "a calculated one from the Alexandria database"}, "ground_state": {"method": "r²SCAN+rVV10", "program": "dft", "energy_above_hull_meV_per_atom": 63, "magnetic_order": "none"}, "notes_on_the_results": {"notes": ["By Löwdin's projections, Cl's p orbital along the axis of Vzz holds 1.89 electrons, and the two across it 1.78 each on average. These counts move charge from anions to cations, so they compare only between sites with like neighbours, and to about 0.03 electron. In our tests an imbalance of under 0.2 electron followed the gradient poorly."]}, "run_times": {"this_property": ["r²SCAN+rVV10 single point with electric field gradients (9 atoms, 150 k-points): 38 s on 4 vCPUs (Intel Xeon).", "r²SCAN+rVV10 single point (9 atoms, 150 k-points): 45 s on 4 vCPUs (Intel Xeon).", "Together these used 5.5 vCPU-minutes."]}}